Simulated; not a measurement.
{"formula": "La3Pt8Sn", "space_group": "R3m", "property": "optical response and colour of a metal", "method": {"name": "r²SCAN", "program": "dft", "known_error": "In our tests on 21 metals, its reflectance near 633 nm missed the measured one by 4 percentage points in the median, but by 19 to 28 in copper, TiN and AuAl₂, and in an earlier test by 38 in VN."}, "notes": ["The spectrum is that of independent particles, without local fields or spin–orbit coupling. The free electrons' damping isn't calculated, but taken as 0.1 eV. The transitions between bands are smeared by 0.1 eV, and their lifetimes, which would smooth peaks and dips, are left out.", "A reflectance is a flat surface's at normal incidence, and the colour is that of its mirror reflection in daylight. They and ε are means over polarisations. The film is free-standing and has that mean ε, and the sunlight is AM1.5G. The sphere is far smaller than the wavelength, and a value for a range is a mean over photon energy. The dip is the lowest clear local minimum from 390 to 750 nm, and its place is only rough.", "r²SCAN misplaces the f levels of La, so the transitions from or to them are unreliable.", "The lowest plasmon is taken as the first energy at which ε₁ rises through zero with an ε₂ under 2, or under 5 if that zero is sharp. The strongest peak of energy loss can lie far higher. Over 8 eV ε₁ often grazes zero, so the plasmon can be many eV wide, and another zero could have counted. Its energy hasn't been tested against measurement."], "values": {"unscreened_plasma_energy_of_free_electrons_eV": 2.68, "least_unscreened_plasma_energy_over_polarisations_eV": 2.33, "polarisation_of_plasmon_and_onset": "across c", "lowest_plasmon_eV": 12.53, "interband_onset_eV": null, "reflectance_percent": {"450 nm": 53, "550 nm": 54, "633 nm": 54, "650 nm": 54}, "permittivity_at_633_nm": {"ε1": 7.7, "ε2": 26}, "dip_in_reflectance": {"wavelength_nm": 740, "reflectance_percent": 50}, "interband_ε2": {"0.5 eV": 89, "0.75 eV": 48, "1 eV": 27, "1.25 eV": 22, "1.5 eV": 22, "2 eV": 26, "3 eV": 17, "5 eV": 9.1}, "colour_CIELAB": {"L*": 79, "a*": 0, "b*": 1, "C*": 1}, "sunlight_absorbed_by_an_opaque_piece_percent": 44, "daylight_through_a_10_nm_film_percent": 18, "width_of_hyperbolic_range_eV": 0.0, "absorption_of_a_small_sphere_in_water_um2_per_um3": {"400 to 700 nm": 12, "700 to 1350 nm": 5.3}, "mean_interband_ε2_from_800_to_2500_nm": 36}, "structure": {"cell": {"a": 5.542, "c": 26.847}, "sites": [["La", "3a", 0, 0, 0], ["La", "3a", 0, 0, 0.1304], ["La", "3a", 0, 0, 0.5202], ["Pt", "3a", 0, 0, 0.3179], ["Pt", "3a", 0, 0, 0.8192], ["Pt", "9b", 0.1639, 0.8361, 0.4042], ["Pt", "9b", 0.1684, 0.8316, 0.9013], ["Sn", "3a", 0, 0, 0.6522]], "relaxed_in": "r²SCAN", "starting_structure": "a calculated one from the Alexandria database"}, "ground_state": {"method": "r²SCAN", "program": "dft", "energy_above_hull_meV_per_atom": 46, "magnetic_order": "none"}, "notes_on_the_results": {"notes": ["The free electrons' plasma energy is 2.68 eV (2.8 across c and 2.3 along c). The plasmon is given for light polarised across c, where the crystal conducts best. That polarisation's ε₁ first rises through zero at 0.26 eV, but with an ε₂ of 160 that is too damped to count as a plasmon. The lowest zero that is sharp, or has little loss, is the plasmon at 12.53 eV.", "For light polarised across c, the ε₂ of the transitions between bands is already over 1 at 0.3 eV, the lowest energy that is looked at, so no onset is given. A clear window, in which it stays under 1 just above the plasmon, is looked for only where the plasmon lies under 5 eV.", "The absorption of a small sphere of it in water has no strong, clear peak between 0.5 and 5 eV, but rises to 56 μm² per μm³ by 5 eV. The sphere's plasmon needs ε₁ near −3.5 and a small ε₂.", "From 2.50 eV to 2.89 eV, ε₁ is negative for one polarisation and positive for another. But to count as hyperbolic it has to be larger in size than ε₂ in both, and no such range is 0.05 eV wide. Within that stretch it comes nearest at 2.72 eV, where ε is −1.3 + 19i across c and 2.1 + 20i along c."]}, "run_times": {"this_property": ["r²SCAN single point with independent-particle optics (12 atoms, 256 k-points, 241 bands, k·p interpolation between the k-points): 3.4 min on 4 vCPUs (AMD EPYC)."]}}